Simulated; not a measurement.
{"formula": "Ce2PH4", "space_group": "R-3m", "property": "relaxed structure and formation energy", "method": {"name": "r²SCAN", "program": "dft", "known_error": "On compounds other than oxides and halides in our tests, it missed measured formation enthalpies by 0.06 eV per atom and volumes by 1.6% on average. Its competing phases and elements may have used any of our builds. Put on one zero, their energies agreed within 0.13 meV per atom in nine of ten, but about one magnetic run in fifty ended in another state."}, "notes": ["A learned potential took the relaxation's first steps, and DFT finished it. No distortion of lower symmetry was looked for, except any that an order of spins or orbitals brings, so the crystal may be unstable against one.", "The hull is built from a list of measured and predicted phases of these elements, in the same method. Most of those were relaxed by a learned potential and then loosely by DFT, which in a few left the potential's cell as it was.", "The formation energy leaves out zero-point energy, which matters with so much hydrogen.", "A label such as H1 counts that element's sites, in the structure's order.", "The formation energy is relative to fcc Ce, black P (measured enthalpies usually start from red P or else from white P, which lies higher) and H₂ molecules.", "Our list of phases has no other structure of this formula, so none was compared.", "r²SCAN leaves the 4f electron of trivalent Ce at the Fermi level, which can make an insulator a metal. A partly filled 4f shell has several states in r²SCAN, and a calculation can end in one that is up to 0.1 eV per atom above the lowest.", "r²SCAN can give a metal moments that are too large, or that the real one lacks, and can choose the wrong order.", "The moment on Ce is the spin alone, without the orbital moment, which opposes the spin and is usually larger."], "caution": "Some of these results are doubtful; see the notes after them.", "values": {"formation_energy_eV_per_atom": -0.856, "energy_above_hull_meV_per_atom": 32, "cohesive_energy_eV_per_atom": 3.81, "band_gap_eV": 0.0, "states_at_fermi_level_per_eV_per_atom": 0.66, "unenhanced_sommerfeld_coefficient_mJ_per_K2_per_mol_of_atoms": 1.55, "density_g_per_cm3": 5.6, "volume_Å3_per_atom": 13.36, "magnetic_order": "antiferromagnetic", "kind_of_order_is_decided_in_this_method": false, "net_moment_μB_per_formula_unit": 0.0, "dimensions_of_bonding": 3, "is_polar": false, "nearest_neighbours_Å": {"Ce–H": 2.27, "H–H": 2.38, "P–H": 2.87}, "neighbours": {"Ce": "7 H (3 at 2.27, 1 at 2.39 and 3 at 2.49 Å) and 3 P at 2.90 Å", "P": "2 H at 2.87 Å and 6 Ce at 2.90 Å", "H1": "3 H at 2.38 Å and 4 Ce (1 at 2.39 and 3 at 2.49 Å)", "H2": "3 Ce at 2.27 Å"}, "shortest_distances_of_other_pairs_Å": {"Ce–Ce": 3.91}, "lowest_mixture_of_other_formulas": [{"formula": "Ce2PH3", "space_group": "P-3m1", "share_of_atoms": 0.857, "formation_energy_eV_per_atom": -1.036, "structure_is_from": "Alexandria"}, {"formula": "H2", "share_of_atoms": 0.143}], "energy_above_that_mixture_meV_per_atom": 32}, "structure": {"cell": {"a": 3.908, "c": 21.22}, "sites": [["Ce", "6c", 0, 0, 0.2475], ["P", "3a", 0, 0, 0], ["H", "6c", 0, 0, 0.1351], ["H", "6c", 0, 0, 0.4323]], "relaxed_in": "r²SCAN", "before_relaxation": {"source": "a calculated one from the Alexandria database", "space_group": "R-3m", "cell": {"a": 3.878, "c": 21.039}, "sites": [["Ce", "6c", 0, 0, 0.2473], ["P", "3a", 0, 0, 0], ["H", "6c", 0, 0, 0.1341], ["H", "6c", 0, 0, 0.4326]]}}, "notes_on_the_results": {"notes": ["The states at the Fermi level are averaged over about 0.1 eV. Its bands overlap so little that this average may be what gives it most of them, so they and the Sommerfeld coefficient are only rough.", "Through its 3 P and 7 H, Ce shares faces with 6 Ce, edges with 6 Ce, and corners with 3 Ce.", "The relaxed crystal is itself among the listed phases, one from Alexandria.", "The magnetic order is undecided, since the lowest states are too close to rank with confidence.", "Any gap is under 0.05 eV, as the valence and conduction bands touch or nearly do."]}, "run_times": {"relaxation_and_ground_state": ["The learned potential PET-MAD, first guess at the structure, which DFT may not use (7 atoms): 10 s on 4 vCPUs (AMD EPYC).", "r²SCAN single point, 7 runs (spin-polarised): from 17 s (7 atoms, 108 k-points) to 83 s (14 atoms, 196 k-points, light settings) on 4 vCPUs (Intel Xeon), summing to 5.8 min.", "r²SCAN single point, 2 runs (spin-polarised): 20 s (7 atoms, 1,323 k-points) and 37 s (14 atoms, 196 k-points, light settings) on 16 vCPUs (Intel Xeon).", "r²SCAN single point (28 atoms, 400 k-points, spin-polarised): 13 min on 32 vCPUs (Intel Xeon).", "r²SCAN relaxation, 3 runs (spin-polarised, 6 steps): from 41 s (7 atoms, 400 k-points) to 22 min (28 atoms, 400 k-points) on 16 vCPUs (Intel Xeon), summing to 24 min.", "r²SCAN single point (7 atoms, 432 k-points, light settings): 18 s on 4 vCPUs (Intel Xeon).", "r²SCAN single point, 11 runs (spin-polarised): from 8 s (14 atoms, 196 k-points, light settings) to 2.1 min (28 atoms, 128 k-points, light settings) on 16 vCPUs (Intel Xeon), summing to 8.4 min.", "r²SCAN relaxation, 3 runs (spin-polarised): from 42 s (28 atoms, 120 k-points, 5 steps) to 62 s (14 atoms, 210 k-points, 5 steps) on 16 vCPUs (Intel Xeon), summing to 2.8 min.", "r²SCAN single point with band energies (28 atoms, 400 k-points, bands at 179 k-points, spin-polarised): 77 s on 16 vCPUs (Intel Xeon).", "Together these used 17 vCPU-hours."]}}